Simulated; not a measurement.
{"formula": "BiB3O6", "space_group": "P2_1/c", "property": "elastic stiffness", "method": {"name": "r²SCAN, from the stresses under strains of about 1% with the atoms relaxed, at 0 K", "program": "dft", "known_error": "In our tests of r²SCAN on semiconductors and insulators without moments, the bulk modulus was typically 6% from the measured one (167 crystals), and the shear modulus 4%, mostly too high (57)."}, "notes": ["The constants are the independent ones, in Voigt's notation, with x along a and y in the plane of a and b.", "The first three moduli are a polycrystal's, as Hill's means of Reuss's and Voigt's bounds, and they give the sound speeds and the Debye temperature. The hydrostatic bulk modulus is a single crystal's, in the limit of zero pressure. The minimum conductivity is Cahill's estimate of what vibrations alone would carry in the same solid fully disordered, at high temperature, and isn't the crystal's.", "An elastically stable crystal can still have unstable vibrations.", "The values leave out spin–orbit coupling.", "The remaining notes are on the crystal's structure and ground state.", "With spin–orbit coupling a gap in r²SCAN is usually too narrow, so it needn't be nearer the real one than the gap without."], "structure": {"cell": {"a": 4.425, "b": 6.735, "c": 14.001, "beta": 95.59}, "sites": [["Bi", "4e", 0.2206, 0.2017, 0.069], ["B", "4e", 0.1216, 0.081, 0.3599], ["B", "4e", 0.1726, 0.6899, 0.7476], ["B", "4e", 0.3436, 0.7409, 0.088], ["O", "4e", 0.0635, 0.1816, 0.2672], ["O", "4e", 0.158, 0.5632, 0.0936], ["O", "4e", 0.233, 0.6187, 0.8406], ["O", "4e", 0.2338, 0.6306, 0.506], ["O", "4e", 0.3413, 0.1891, 0.4273], ["O", "4e", 0.346, 0.6393, 0.6763]], "relaxed_in": "r²SCAN", "starting_structure": "a calculated one from the Materials Project"}, "values": {"bulk_modulus_GPa": 95.8, "shear_modulus_GPa": 51.0, "young_modulus_GPa": 130, "poisson_ratio": 0.27, "elastically_stable": true, "elastic_constants_GPa": {"C11": 181, "C12": 48.6, "C13": 53.2, "C22": 153, "C23": 87.3, "C33": 152, "C44": 69.5, "C55": 62.9, "C66": 45.1, "C15": 3.5, "C25": 7.5, "C35": -26.9, "C46": -2.0}, "density_g_per_cm3": 5.4, "hydrostatic_bulk_modulus_GPa": 95.5, "bulk_modulus_bounds_GPa": [95.5, 96.0], "shear_modulus_bounds_GPa": [46.6, 55.3], "universal_anisotropy_index": 0.93, "bulk_over_shear_modulus": 1.88, "young_moduli_along_x_y_z_GPa": [158, 92.7, 82.1], "linear_compressibilities_along_x_y_z_per_TPa": [3.55, 3.29, 3.63], "longitudinal_sound_speed_km_per_s": 5.51, "transverse_sound_speed_km_per_s": 3.07, "mean_sound_speed_km_per_s": 3.42, "debye_temperature_K": 467, "minimum_lattice_thermal_conductivity_W_per_m_K": 1.4}, "measured": ["Measured on Bi(BO2)3 (C2): bulk modulus 38 GPa (high-pressure powder XRD).", "Measured on BiB3O6 (C2): density 4.9 g/cm³.", "Measured on BiB3O6 (α, C2): density 5.033 g/cm³ (single crystal).", "Measured on BiB3O6 (C2): density 5.01 g/cm³."], "ground_state": {"method": "r²SCAN", "program": "dft", "energy_above_hull_meV_per_atom": 6, "magnetic_order": "none"}, "notes_on_the_results": {"notes": ["The remaining notes are on the crystal's structure and ground state.", "The crystal lies 6 meV per atom above another structure of this formula, one from the Materials Project in space group Pca2_1.", "Without spin–orbit coupling, a wide gap in r²SCAN of an oxide of Bi is typically within about 10% of the measured edge of absorption."]}, "run_times": {"this_property": ["r²SCAN relaxation in a fixed cell for the elastic constants, 9 runs (40 atoms, 48 k-points): from 22 s (4 steps) to 47 s (7 steps) on 16 vCPUs (AMD EPYC), summing to 5.3 min."]}}